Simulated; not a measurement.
{"formula": "Y2Cu3Al", "space_group": "Fmmm", "property": "optical response and colour of a metal", "method": {"name": "r²SCAN", "program": "dft", "known_error": "In our tests on 21 metals, its reflectance near 633 nm missed the measured one by 4 percentage points in the median, but by 19 to 28 in copper, TiN and AuAl₂, and in an earlier test by 38 in VN."}, "notes": ["The spectrum is that of independent particles, without local fields or spin–orbit coupling. The free electrons' damping isn't calculated, but taken as 0.1 eV. The transitions between bands are smeared by 0.1 eV, and their lifetimes, which would smooth peaks and dips, are left out.", "A reflectance is a flat surface's at normal incidence, and the colour is that of its mirror reflection in daylight. They and ε are means over polarisations. The film is free-standing and has that mean ε, and the sunlight is AM1.5G. The sphere is far smaller than the wavelength, and a value for a range is a mean over photon energy.", "r²SCAN puts the filled d bands of Cu too high, so any transitions from them begin too low, in a true metal by some tenths of an eV.", "The lowest plasmon is taken as the first energy at which ε₁ rises through zero with an ε₂ under 2, or under 5 if that zero is sharp. The strongest peak of energy loss can lie far higher. Over 8 eV ε₁ often grazes zero, so the plasmon can be many eV wide, and another zero could have counted. Its energy hasn't been tested against measurement."], "values": {"unscreened_plasma_energy_of_free_electrons_eV": 4.53, "least_unscreened_plasma_energy_over_polarisations_eV": 4.31, "polarisation_of_plasmon_and_onset": "along c", "lowest_plasmon_eV": 12.86, "interband_onset_eV": null, "reflectance_percent": {"450 nm": 40, "550 nm": 70, "633 nm": 77, "650 nm": 77}, "permittivity_at_633_nm": {"ε1": -12, "ε2": 7.9}, "interband_ε2": {"0.5 eV": 92, "0.75 eV": 55, "1 eV": 31, "1.25 eV": 20, "1.5 eV": 16, "2 eV": 7.1, "3 eV": 5.8, "5 eV": 6.6}, "plasmonic_quality_−ε1/ε2_at_633_nm": 1.5, "colour_CIELAB": {"L*": 86, "a*": -2, "b*": 26, "C*": 26}, "sunlight_absorbed_by_an_opaque_piece_percent": 29, "daylight_through_a_10_nm_film_percent": 50, "width_of_hyperbolic_range_eV": 0.0, "absorption_of_a_small_sphere_in_water_um2_per_um3": {"400 to 700 nm": 37, "700 to 1350 nm": 3.7}, "mean_interband_ε2_from_800_to_2500_nm": 39}, "structure": {"cell": {"a": 7.303, "b": 8.537, "c": 14.778}, "sites": [["Y", "8f", 0.25, 0.25, 0.25], ["Y", "8g", 0.2399, 0, 0], ["Cu", "8i", 0, 0, 0.1668], ["Cu", "16m", 0, 0.2484, 0.4169], ["Al", "8i", 0, 0, 0.3343]], "relaxed_in": "r²SCAN", "starting_structure": "a calculated one from the Alexandria database"}, "ground_state": {"method": "r²SCAN", "program": "dft", "energy_above_hull_meV_per_atom": 75, "magnetic_order": "none"}, "notes_on_the_results": {"notes": ["The free electrons' plasma energy is 4.53 eV (4.4 along a, 4.3 along b and 4.9 along c). The plasmon is given for light polarised along c, where the crystal conducts best. That polarisation's ε₁ first rises through zero at 3.26 eV, but with an ε₂ of 5.0 that is too damped to count as a plasmon. With such a loss a zero counts only if its width is under a fifth of its energy, and this one's width is 2.27 eV. The lowest zero that is sharp, or has little loss, is the plasmon at 12.86 eV.", "Up to 8 eV, the mean ε₂ of the transitions between bands has a local peak of 7.2 at 4.5 eV. For light polarised along c, the ε₂ of the transitions between bands is already over 1 at 0.3 eV, the lowest energy that is looked at, so no onset is given. A clear window, in which it stays under 1 just above the plasmon, is looked for only where the plasmon lies under 5 eV.", "At 633 nm, by axis, ε is −11 + 12i along a, −13 + 5.8i along b and −12 + 5.7i along c. Depending on the polarisation, it reflects 69% along a, 81% along b and 80% along c, a contrast of 12 points.", "Between 0.5 and 5 eV, a small sphere of it in water absorbs with its most prominent peak at 2.52 eV, where its cross-section for each volume is 62 μm² per μm³ and ε is −3.8 + 3.7i for the polarisation that absorbs most. The sphere's plasmon needs ε₁ near −3.5 and a small ε₂.", "From 3.27 eV to 4.91 eV, ε₁ is negative for one polarisation and positive for another. But to count as hyperbolic it has to be larger in size than ε₂ in both, and no such range is 0.05 eV wide. Within that stretch it comes nearest at 4.32 eV, where ε is −1.5 + 6.3i along a, 2.1 + 8.7i along b and 1.9 + 6.8i along c.", "The remaining notes are on the crystal's structure and ground state.", "Another structure of this formula, one from Alexandria in space group P6_3/mmc, lies 35 meV per atom below the crystal."]}, "run_times": {"this_property": ["r²SCAN single point with independent-particle optics (12 atoms, 252 k-points, 171 bands, k·p interpolation between the k-points): 2.5 min on 4 vCPUs (Intel Xeon)."]}}